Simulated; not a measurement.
{"formula": "BaAlSiH", "space_group": "P3m1", "property": "surface energy and band edges", "of": {"face": "(1 1 -2 0)", "termination": "BaAlSiH, with BaAlSiH at 2.16 Å beneath it as cut"}, "method": {"name": "r²SCAN on a slab, with HSE06 for the band edges that are marked so", "program": "dft", "known_error": "In our tests on ten faces, ionisation energies were on average 0.4 eV off in HSE06 and 0.8 in r²SCAN, and up to 1.1 and 1.7 too low (MgO), and seven faces' affinities 0.3 and 0.4 eV off on average, and up to 0.9 and 1.2; the surface energy is untested."}, "notes": ["The band edges are the crystal's own, and leave out the face's states in the gap.", "The cut breaks 5.1 Al–Si (2.53 Å), 5.1 Ba–H (2.59 Å) and 5.1 Ba–Si (3.47 Å) bonds per nm², besides 5.1 Ba–Al (3.48 Å) contacts, for the two new faces together.", "The slab is bare and stoichiometric. A learned potential (PET-OMat) chose its cut and starting positions, from which r²SCAN relaxed it, with its middle held. A reconstruction may have been missed."], "caution": "Some of these results are doubtful; see the notes after them.", "structure": {"cell": {"a": 4.318, "c": 5.257}, "sites": [["Ba", "1a", 0, 0, 0], ["Al", "1b", "1/3", "2/3", 0.4622], ["Si", "1c", "2/3", "1/3", 0.5419], ["H", "1b", "1/3", "2/3", 0.1338]], "relaxed_in": "r²SCAN", "starting_structure": "a calculated one from the Materials Project", "slab": {"atoms": 40, "thickness_A": 21.6, "surface_cell": {"a": 5.26, "b": 7.48, "gamma": 90.0}}}, "values": {"surface_energy_J_per_m2": 0.87, "ionisation_energy_eV": 3.86, "electron_affinity_eV": 2.89, "ionisation_energy_hse06_eV": 4.04, "electron_affinity_hse06_eV": 2.84, "gap_at_face_eV": 0.84, "filled_surface_states_above_valence_top_eV": 0.13, "tensile_surface_stress_averaged_over_directions_N_per_m": 1.2, "outer_atoms_move_out_from_slab_middle_A": {"Ba": 0.25, "Si": 0.07, "Al": -0.12, "H": 1.16}}, "ground_state": {"method": "r²SCAN", "program": "dft", "energy_above_hull_meV_per_atom": 0, "magnetic_order": "none"}, "notes_on_the_results": {"notes": ["Those differ slightly, which adds to the error of any difference between the runs, and can by itself fail a check.", "Relaxing moves H atoms by up to 2.2 Å, so the values are of a face that has rearranged, and may no longer end as it was cut.", "The remaining notes are on the crystal's structure and ground state.", "At its size, the gap in r²SCAN is typically 20 to 40% too narrow, by our tests, and can be under half the real one."]}, "run_times": {"this_property": ["The learned potential PET-OMat, first guess at the structure, which DFT may not use (4 atoms): 7 s on 4 vCPUs (AMD EPYC).", "The learned potential PET-OMat, screening and relaxations of candidate slabs, 5 runs (at most 128 atoms): from 25 s (1 face) to 2.7 min (13 faces) on 16 vCPUs (AMD EPYC), summing to 4.8 min.", "r²SCAN single point, 19 runs: from 6 s (4 atoms, 120 k-points) to 91 s (4 atoms, 2,288 k-points) on 4 vCPUs (Intel Xeon), summing to 11 min.", "r²SCAN single point, 12 runs: from 12 s (16 atoms, 169 k-points, cell with vacuum) to 1.9 min (56 atoms, 65 k-points, cell with vacuum) on 16 vCPUs (Intel Xeon), summing to 10 min.", "r²SCAN single point, 2 runs (32 atoms, cell with vacuum): 31 s (15 k-points) and 2.5 min (104 k-points) on 16 vCPUs (Intel Xeon).", "r²SCAN relaxation in a fixed cell, 7 runs (cell with vacuum): from 13 s (16 atoms, 16 k-points, 6 steps) to 61 s (40 atoms, 15 k-points, 6 steps) on 16 vCPUs, summing to 4.7 min.", "r²SCAN single point with band energies, 2 runs (cell with vacuum): 25 s (24 atoms, 42 k-points, bands at 33 k-points) and 96 s (40 atoms, 24 k-points, bands at 29 k-points) on 16 vCPUs (Intel Xeon).", "r²SCAN single point with band energies, 2 runs (4 atoms, bands at 1 k-point): 5 s (100 k-points) and 6 s (240 k-points) on 4 vCPUs (Intel Xeon).", "HSE06 single point with band energies (4 atoms, 240 k-points, bands at 4 k-points): 49 s on 16 vCPUs (Intel Xeon).", "HSE06 single point, 3 runs (cell with vacuum): from 35 s (16 atoms, 16 k-points) to 55 s (28 atoms, 12 k-points) on 16 vCPUs (Intel Xeon), summing to 2.2 min.", "Together these used 8.2 vCPU-hours.", "These runs were for 7 cuts of its faces together."]}}